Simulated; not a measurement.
{"film": "borophosphosilicate glass with three B and two P to 14 Si", "guest": "Ni", "charge": "+1", "method": "Plane-wave PAW DFT in our DFT code, at Γ, in fixed periodic cells with one added atom of the guest. Many starts were proposed by a learned potential, and r²SCAN found every structure here, with a cutoff of 330 eV, coarse grids and a held total spin. Energies are single points at those structures, with a free spin and the program's search for lower electronic states, in r²SCAN, r²SCAN+rVV10 and PBEsol at 570 eV, and in HSE06 and DD-PBE0 at 510 eV. (The cutoffs are smooth, and the program's warnings quote their upper ends, 10% higher.) Another method may prefer another site, spin or path than r²SCAN's. DD-PBE0 is PBE0 with 1/ε∞ of exact exchange, here 0.46. A full shell with a wide gap was tested for a magnetic state only in r²SCAN. There is no spin–orbit coupling, and no thermal or zero-point term. A cell's highest filled and lowest empty Kohn–Sham levels are given where they lie at the guest, shifted for its images, which can put them outside the gap.", "cells": "The film is modelled by 5 periodic cells, with no surface, which were chosen from 12 for a low energy and a wide gap. Each was built from chosen groups, with no dangling bond, by Wooten, Winer and Weaire's bond switching on our own rough springs, at a chosen 2.18 g/cm³, so its chemistry is assumed, and a deposited film has more defects. The learned potential PET-MAD-S 1.6 then relaxed each, with or without a brief anneal, and kept whichever of 40 or more local disturbances lowered it, and r²SCAN+rVV10 relaxed it to zero stress. This record uses 2 of them.", "check_against_measurements": "This film and charge haven't been checked. In the method's main check, which it missed, singly charged ions' barriers in SiO₂ and As₂Se₃ were about a quarter too low. Six looser comparisons were from 56% too low to 31% too high, and four disputed or doubtful measurements were missed by factors of 2 to 9.", "known_errors": "Cells' barriers scatter by a median 21% of their mean. A missed chain leaves a barrier too high, and a missed site too low. Searched twice as hard from another seed, 11 barriers under 2.8 eV moved by a mean of 7% (37% at worst). Higher ones are usually too high: 11 moved by a mean of 12% (39% at worst), mostly downwards. The RPA, at r²SCAN's structures, differed from 113 full shells' barriers by a mean of 4%, and VASP's r²SCAN from 14 barriers by 1%. In cells four times as large, 9 barriers at charge +1 moved by a mean of 1.4%, and 3 other saddles weren't found again. Real films have rarer and deeper traps, and other defects, than a few small cells do.", "film_alone": {"atoms_in_a_cell": {"Si": 28, "B": 6, "P": 4, "O": 75}, "density_g_per_cm3": 2.26, "r²SCAN_permittivity_at_Γ_as_a_median_of_three_cells": {"static": 3.95, "optical": 2.19}, "gap_at_Γ_eV": {"r²SCAN": 5.89, "r²SCAN+rVV10": 5.76, "PBEsol": 5.25, "HSE06": 7.01, "DD-PBE0": 9.91}}, "definitions": "A cell's barrier is the highest top on the lowest chain of hops found that takes the guest from its lowest site to a site at least 10 Å away, and counts from the lowest site. The search, in r²SCAN, pulled the guest from the low sites in many directions, ran elastic bands between some of them, converged the saddles that mattered, and relaxed to both sides of each. The other methods were run only at the first site and r²SCAN's one or two highest tops, so they can miss their own highest. It's that atom's own barrier, with no field and no other defect. The charge is the whole cell's, and the barrier has no correction for its images. The film's strain energy is that of its atoms as they stand, with the guest taken away, over the untouched film. Its lasting change compares the last site with the first, each emptied and relaxed. Two of the film's atoms count as bonded up to 0.33 Å over their covalent radii's sum, unless both are Si, Ge, B or P and they share two or more N, O or C neighbours. A bond is listed as broken or made only if their distance also changes by over 0.5 Å, and a metal's contacts with metals, Si or Ge aren't listed.", "this_charge's_mean_energy_over_the_stablest_at_mid-gap_eV": {"r²SCAN": 0.0, "HSE06": 0.0}, "mean_barrier_eV": {"r²SCAN": 1.69, "r²SCAN+rVV10": 1.65, "PBEsol": 1.55, "HSE06": 1.8, "DD-PBE0": 1.91}, "methods_spread_percent_of_r²SCAN's": 21, "methods_agree_on_the_cells'_order": true, "rates": {"about": "log₁₀ of the rate a second of such a move, from each method's mean barrier, with an assumed prefactor of 10¹³ a second, no field, and the film and the charge unchanged. An error of 0.2 eV is 1.5 powers of ten at 400 °C.", "100 °C": {"r²SCAN": -9.8, "r²SCAN+rVV10": -9.3, "PBEsol": -7.9, "HSE06": -11.3, "DD-PBE0": -12.8, "r²SCAN's_slowest_and_fastest_cells": [-12.2, -7.3]}, "400 °C": {"r²SCAN": 0.3, "r²SCAN+rVV10": 0.6, "PBEsol": 1.4, "HSE06": -0.5, "DD-PBE0": -1.3, "r²SCAN's_slowest_and_fastest_cells": [-1.0, 1.7]}}, "by_cell": {"cell 1": {"search": "165 pulls and 11 bands met 91 sites and 18 converged saddles, in 8,967 force calls, of which the last 4,443 gained little or nothing.", "barrier_eV": {"r²SCAN": 1.87, "r²SCAN+rVV10": 1.83, "PBEsol": 1.75, "HSE06": 1.99, "DD-PBE0": 2.11}, "r²SCAN": {"lowest_site": {"film's_bonds_changed": "none", "neighbours_Å": "O 1.91, O 1.93, O 2.16", "guest's_Bader_charge_e": 0.8, "cell's_moment_μB": 1.0, "guest's_Hirshfeld_moment_μB": 0.96, "highest_filled_level": {"over_the_film's_valence_edge_eV": 2.86, "share_on_the_guest": 0.92}, "lowest_empty_level": {"over_the_film's_valence_edge_eV": 4.36, "share_on_the_guest": 0.79}, "film's_strain_energy_eV": 0.42, "atoms_within_3.6_Å_of_the_guest_xyz": "O -0.28 1.50 -1.14; O 0.63 -1.44 1.13; O -1.57 -1.27 -0.77; O 0.62 -1.78 -2.21; Si -0.96 -1.54 -2.27; P 0.47 -2.91 1.17; Si -2.18 -2.44 0.23; O 3.07 1.17 0.03; O 2.88 -1.26 -1.07; P -0.77 2.60 -1.99; O -1.26 -0.29 -3.24; O -0.87 -3.41 0.54; O -2.65 -1.78 1.60"}, "highest_top": {"distance_from_the_lowest_site_Å": 4.6, "film's_bonds_changed_since_then": "none", "neighbours_Å": "O 1.99, O 2.11, O 2.13, O 2.28", "guest's_Bader_charge_e": 0.78, "cell's_moment_μB": 1.0, "guest's_Hirshfeld_moment_μB": 0.95, "highest_filled_level": {"over_the_film's_valence_edge_eV": 2.33, "share_on_the_guest": 0.9}, "lowest_empty_level": {"over_the_film's_valence_edge_eV": 3.8, "share_on_the_guest": 0.87}, "film's_strain_energy_eV": 0.68, "atoms_within_3.6_Å_of_the_guest_xyz": "O 0.80 1.74 0.54; O 1.85 -0.83 -0.57; O -1.87 -1.00 0.08; O -0.81 1.62 -1.39; Si 1.29 -2.30 -0.09; O -0.26 -2.57 -0.58; Si 0.16 2.68 -0.66; B -1.57 -2.32 -0.30; O -2.73 1.17 0.93; O -1.10 -0.61 -2.86; O 1.33 -2.41 1.49; Si 1.47 1.90 2.04; P -3.08 -0.25 0.87; Si -1.54 0.94 -2.66; O 0.45 1.20 3.04; O -0.68 -1.41 2.93; Si 3.27 -0.28 -1.26"}, "hops": [{"top_eV": 1.34, "neighbours_at_the_top_Å": "O 1.86, O 2.03", "next_site_eV": 1.11, "neighbours_there_Å": "O 1.88, O 2.06, O 2.08", "guest_moves_Å": 3.3, "film's_largest_move_Å": 0.2}, {"top_eV": 1.6, "neighbours_at_the_top_Å": "O 2.02, O 2.11, O 2.12, O 2.29", "next_site_eV": 1.36, "neighbours_there_Å": "O 2.00, O 2.03, O 2.16, O 2.18", "guest_moves_Å": 1.7, "film's_largest_move_Å": 0.4}, {"top_eV": 1.87, "neighbours_at_the_top_Å": "O 1.99, O 2.11, O 2.13, O 2.28", "next_site_eV": 1.23, "neighbours_there_Å": "O 1.92, O 2.01, O 2.27, O 2.37", "guest_moves_Å": 3.4, "film's_largest_move_Å": 0.4, "lesser_sites_passed": 3}, {"top_eV": 1.59, "top_is": "the highest point of a pull or a band, as no saddle converged", "neighbours_at_the_top_Å": "O 1.84, O 1.95, O 2.38, O 2.49", "next_site_eV": 1.25, "neighbours_there_Å": "O 1.88, O 1.97, O 2.13", "guest_moves_Å": 1.5, "film's_largest_move_Å": 1.1}, {"top_eV": 1.69, "neighbours_at_the_top_Å": "O 1.88, O 2.15, O 2.20, O 2.49", "next_site_eV": 0.61, "neighbours_there_Å": "O 1.92, O 2.00, O 2.06", "guest_moves_Å": 2.6, "film's_largest_move_Å": 0.7, "lesser_sites_passed": 1}, {"top_eV": 1.15, "neighbours_at_the_top_Å": "O 1.87, O 2.01, O 2.23, O 2.41", "next_site_eV": 0.83, "neighbours_there_Å": "O 1.81, O 1.98, O 2.12", "guest_moves_Å": 3.5, "film's_largest_move_Å": 1.1, "lesser_sites_passed": 3}], "film's_bonds_changed_at_the_end": "none", "lasting_change_in_the_film_eV": 0.0}}, "cell 2": {"search": "211 pulls and 5 bands met 87 sites and 24 converged saddles, in 10,122 force calls, of which the last 3,873 gained little or nothing.", "barrier_eV": {"r²SCAN": 1.51, "r²SCAN+rVV10": 1.47, "PBEsol": 1.36, "HSE06": 1.6, "DD-PBE0": 1.72}, "r²SCAN": {"lowest_site": {"film's_bonds_changed": "none", "neighbours_Å": "O 1.91, O 2.00, O 2.02", "guest's_Bader_charge_e": 0.78, "cell's_moment_μB": 1.0, "guest's_Hirshfeld_moment_μB": 0.96, "highest_filled_level": {"over_the_film's_valence_edge_eV": 2.67, "share_on_the_guest": 0.92}, "lowest_empty_level": {"over_the_film's_valence_edge_eV": 4.39, "share_on_the_guest": 0.82}, "film's_strain_energy_eV": 0.6, "atoms_within_3.6_Å_of_the_guest_xyz": "O 0.71 1.74 -0.34; O 0.16 -1.25 -1.54; O -1.30 -1.12 1.06; Si -2.51 0.02 1.21; P 1.41 2.02 -1.61; O -3.06 0.46 -0.23; O 2.32 0.82 -1.97; O -2.03 1.28 2.08; Si -1.60 -2.72 0.75; O 0.18 0.61 3.22; O -1.89 1.20 -2.44; P 0.89 -2.10 -2.51; O -0.18 -3.48 0.84"}, "highest_top": {"distance_from_the_lowest_site_Å": 7.1, "film's_bonds_changed_since_then": "none", "neighbours_Å": "O 1.95, O 2.03, O 2.27", "guest's_Bader_charge_e": 0.77, "cell's_moment_μB": 1.0, "guest's_Hirshfeld_moment_μB": 0.95, "highest_filled_level": {"over_the_film's_valence_edge_eV": 2.1, "share_on_the_guest": 0.92}, "lowest_empty_level": {"over_the_film's_valence_edge_eV": 3.57, "share_on_the_guest": 0.84}, "film's_strain_energy_eV": 0.83, "atoms_within_3.6_Å_of_the_guest_xyz": "O -1.51 1.19 0.27; O 0.89 -1.60 -0.88; O 1.26 1.79 0.59; O -1.05 -2.49 0.39; Si 2.44 -1.36 -0.32; P -0.25 -2.76 -0.80; O -1.09 1.37 -2.32; O 2.34 -1.18 1.28; Si -1.75 2.13 -1.09; Si -1.69 1.59 1.86; O 0.21 -1.00 2.80; O 1.26 0.30 -2.76; O 2.92 -0.04 -1.11; P 1.20 2.05 2.05; O -0.27 1.98 2.58; Si 1.79 -0.69 2.70; B 2.45 0.65 -2.19; O -2.15 0.29 2.67; O -1.02 -2.66 -2.16; Si -0.03 0.97 -3.45"}, "hops": [{"top_eV": 1.14, "neighbours_at_the_top_Å": "O 2.00, O 2.29, O 2.39, O 2.44", "next_site_eV": 0.76, "neighbours_there_Å": "O 1.89, O 1.89", "guest_moves_Å": 3.2, "film's_largest_move_Å": 0.9, "lesser_sites_passed": 1}, {"top_eV": 1.37, "neighbours_at_the_top_Å": "O 1.89, O 2.06", "next_site_eV": 0.65, "neighbours_there_Å": "O 1.88, O 2.02, O 2.16", "guest_moves_Å": 2.5, "film's_largest_move_Å": 1.5, "lesser_sites_passed": 2}, {"top_eV": 1.28, "neighbours_at_the_top_Å": "O 1.82, O 1.89", "next_site_eV": 1.01, "neighbours_there_Å": "O 1.90, O 2.07, O 2.12, O 2.31", "guest_moves_Å": 2.1, "film's_largest_move_Å": 0.5, "lesser_sites_passed": 2}, {"top_eV": 1.51, "neighbours_at_the_top_Å": "O 1.95, O 2.03, O 2.27", "next_site_eV": 0.61, "neighbours_there_Å": "O 1.94, O 2.03, O 2.12", "guest_moves_Å": 4.2, "film's_largest_move_Å": 0.5, "lesser_sites_passed": 1}, {"top_eV": 0.83, "neighbours_at_the_top_Å": "O 1.87, O 1.98", "next_site_eV": 0.45, "neighbours_there_Å": "O 1.91, O 1.97, O 2.05", "guest_moves_Å": 1.8, "film's_largest_move_Å": 0.3}, {"top_eV": 0.93, "neighbours_at_the_top_Å": "O 1.85, O 2.01", "next_site_eV": 0.05, "neighbours_there_Å": "O 1.95, O 2.00, O 2.08", "guest_moves_Å": 2.9, "film's_largest_move_Å": 0.4, "lesser_sites_passed": 1}], "film's_bonds_changed_at_the_end": "none", "lasting_change_in_the_film_eV": -0.11}}}, "run_times": ["further relaxations at one charge, in r²SCAN at the searches' cutoff, in our DFT code, 2 runs (114 atoms): 230 to 241 s each on one H100.", "a stretch of the search for hops, in r²SCAN at the searches' cutoff, in our DFT code, 2 runs (114 atoms): 2,579 to 2,755 s each on one H100.", "bands that could complete a lower chain, in r²SCAN at the searches' cutoff, in our DFT code (114 atoms): 139 s on one H100.", "single points in r²SCAN, with the search for lower states, in our DFT code, 7 runs (113 to 114 atoms): 44 to 897 s each on 8 vCPUs (AMD EPYC 9755).", "single points in r²SCAN, then r²SCAN+rVV10, then PBEsol, with the search for lower states, in our DFT code, 6 runs (114 atoms): 228 to 319 s each on 8 vCPUs (AMD EPYC 9755).", "single points in HSE06, then DD-PBE0, with the search for lower states, in our DFT code, 6 runs (114 atoms): 32 to 54 s each on one H100.", "relaxations of the film with the guest taken out, in r²SCAN at the searches' cutoff, in our DFT code, 2 runs (113 atoms): 220 to 232 s each on 4 vCPUs (AMD EPYC 9755)."]}